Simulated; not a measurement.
{"formula": "BiCuOTe", "space_group": "P4/nmm", "property": "Seebeck coefficient against doping and temperature", "of": {"carriers": "electrons"}, "method": {"name": "Boltzmann equation at a constant relaxation time, on r²SCAN's bands with spin–orbit coupling", "program": "The DFT code and BoltzTraP2 26.3.1", "known_error": "In our tests on six undoped semimetals at 300 K, it had the wrong sign in four, and missed the measured coefficients by 9 to 177 μV/K. In later tests with the DFT code on ScAs and WSi₂, whose bands overlap by over 1 eV, it had the right signs, and missed their small coefficients by up to 7 μV/K. Our only test on a doped crystal whose bands overlap by over 0.1 eV in r²SCAN was Cu₃SbSe₄, which is really a semiconductor, and there it missed measured coefficients by up to 340 μV/K. Our checks add no k-points between the lines that a note describes, so a value can occasionally be off by several times what they show, above all where many bands cross near an edge, as in a supercell."}, "notes": ["Each mass is that of one parabolic band with as many electrons and the same conductivity or Seebeck coefficient. Those are of the electrons alone, and count the undoped crystal's own among them.", "The values without an axis are for grains of all orientations side by side.", "While one sign of carrier conducts, the coefficient depends on how the relaxation time changes with energy, and not on its length. The second set of values has scattering in proportion to the density of states, which in doped crystals missed measurements by more, nearly always falling short, and sometimes had the wrong sign. Among undoped semimetals it had the measured sign in CoSi, NbP, NbAs, TaAs and ScAs, but on r²SCAN's bands not in Fe₂VAl.", "Doping only moves the Fermi level in the static crystal's bands, which is crude at 10²¹ per cm³. Phonon drag and polarons are left out, and whether the crystal can be so doped or so heated isn't calculated.", "The remaining notes are on the crystal's structure and ground state.", "r²SCAN puts Cu's and Ag's filled d levels too high, so such a compound's gap is typically 0.6 to 1.1 eV too narrow, and can close."], "caution": "Some of these results are doubtful; see the notes after them.", "structure": {"origin_choice": 2, "cell": {"a": 4.026, "c": 9.644}, "sites": [["Bi", "2c", 0.25, 0.25, 0.3741], ["Cu", "2a", 0.75, 0.25, 0], ["O", "2b", 0.75, 0.25, 0.5], ["Te", "2c", 0.25, 0.25, 0.8219]], "relaxed_in": "r²SCAN", "starting_structure": "a calculated one from the Materials Project"}, "values": {"net_doping_per_cm3": [1e+18, 1e+19, 1e+20, 1e+21], "seebeck_coefficient_microvolt_per_K": {"300 K": [8, -5, -81, -40], "600 K": [-11, -17, -66, -74], "900 K": [-21, -24, -49, -94]}, "seebeck_coefficient_with_scattering_by_density_of_states_microvolt_per_K": {"300 K": [-67, -66, -37, 4], "600 K": [-55, -55, -51, -5], "900 K": [-46, -46, -46, -17]}, "seebeck_coefficient_by_axis_microvolt_per_K": {"a": {"300 K": [21, 7, -77, -41], "600 K": [8, 2, -51, -76], "900 K": [0, -3, -30, -94]}, "c": {"300 K": [-46, -56, -97, -36], "600 K": [-95, -98, -120, -69], "900 K": [-115, -116, -124, -95]}}, "conductivity_over_relaxation_time_1e18_per_ohm_m_s": {"300 K": [7.1, 7.1, 11, 68], "600 K": [16, 16, 17, 64], "900 K": [26, 26, 27, 59]}, "conductivity_over_relaxation_time_by_axis_1e18_per_ohm_m_s": {"a": {"300 K": [8.6, 8.6, 13, 76], "600 K": [19, 19, 21, 72], "900 K": [32, 32, 33, 68]}, "c": {"300 K": [3.9, 4.0, 7.2, 52], "600 K": [8.8, 9.0, 11, 48], "900 K": [15, 15, 17, 43]}}, "undoped_seebeck_coefficient_microvolt_per_K": {"300 K": 10, "600 K": -11, "900 K": -21}, "undoped_seebeck_coefficient_with_scattering_by_density_of_states_microvolt_per_K": {"300 K": -67, "600 K": -55, "900 K": -46}, "undoped_seebeck_coefficient_by_axis_microvolt_per_K": {"a": {"300 K": 22, "600 K": 9, "900 K": 0}, "c": {"300 K": -45, "600 K": -95, "900 K": -114}}, "undoped_conductivity_over_relaxation_time_1e18_per_ohm_m_s": {"300 K": 7.1, "600 K": 16, "900 K": 26}, "undoped_conductivity_over_relaxation_time_by_axis_1e18_per_ohm_m_s": {"a": {"300 K": 8.6, "600 K": 19, "900 K": 32}, "c": {"300 K": 3.9, "600 K": 8.8, "900 K": 15}}, "undoped_carriers_of_each_sign_per_cm3": {"300 K": 4.2e+19, "600 K": 1.1e+20, "900 K": 2.2e+20}, "fermi_level_above_the_conduction_band_bottom_eV": {"300 K": [0.06, 0.06, 0.11, 0.33], "600 K": [0.08, 0.08, 0.11, 0.31], "900 K": [0.09, 0.1, 0.12, 0.28]}, "conductivity_mass_in_electron_masses": {"300 K": [0.28, 0.28, 0.29, 0.41], "600 K": [0.32, 0.32, 0.33, 0.44], "900 K": [0.38, 0.38, 0.39, 0.49]}, "seebeck_mass_in_electron_masses": {"300 K": [0.75, 0.75, 0.83, 1.3], "600 K": [0.95, 0.95, 0.99, 1.3], "900 K": [1.1, 1.1, 1.1, 1.3]}, "highest_power_factor_over_relaxation_time_1e10_W_per_m_K2_s": {"300 K": 12, "600 K": 36, "900 K": 53}, "doping_at_that_power_factor_per_cm3": {"300 K": 4e+20, "600 K": 7e+20, "900 K": 1e+21}, "seebeck_coefficient_at_that_power_factor_microvolt_per_K": {"300 K": -61, "600 K": -86, "900 K": -94}, "with_a_coefficient_of_at_least_100_microvolt_per_K": {"highest_power_factor_over_relaxation_time_1e10_W_per_m_K2_s": {"600 K": 32, "900 K": 49}, "doping_at_that_power_factor_per_cm3": {"600 K": 4e+20, "900 K": 7e+20}, "seebeck_coefficient_at_that_power_factor_microvolt_per_K": {"600 K": -100, "900 K": -100}}, "overlap_of_these_bands_eV": 0.1}, "ground_state": {"method": "r²SCAN", "program": "dft", "energy_above_hull_meV_per_atom": 24, "magnetic_order": "none"}, "notes_on_the_results": {"notes": ["The undoped crystal's own electrons and holes change the coefficient by 10 μV/K or more up to 10²⁰ per cm³ at 300 K, up to 10²⁰ at 600 K and up to 10²¹ at 900 K, and the second set's often at heavier doping and lower temperature too. Those values, of which some even have their sign reversed, hang on the overlap, and on giving electrons and holes the same relaxation time. r²SCAN can close a real gap. HSE06 gives these bands a gap of 0.20 eV.", "The bands have an overlap of 0.10 eV, against a gap of 0.06 eV without spin–orbit coupling. A narrow gap or an overlap can change much with the method, and these results with it.", "Within 0.3 eV of their bottom, the conduction bands have minima at M (one valley, shared by 2 bands), at Γ (one valley, 0.02 eV higher), at Z (one valley, 0.10 eV higher), at a point near k = (0.35, 0.34, 0.5) (4 valleys, 0.12 eV higher) and further off at other points. Here k is in the reciprocal axes of the conventional cell. Valleys with a barrier of under 15 meV between them count as one. Where two bands cross, the interpolation can make the crossing look like a valley.", "The sums count the calculated bands' states within 1.2 eV of the band edges, with BoltzTraP2's limit on the Fermi function's argument (fd._FD_XMAX) set to 60. For the second set, our script finds the mean squared velocity at each energy in bins of 0.005 meV, on up to eight randomly shifted k-meshes.", "BoltzTraP2 interpolated the bands from 1,930 k-points that symmetry leaves distinct, and misses further points near the edges by about 1 meV. The crystal's lattice planes lie up to 9.6 Å apart, so each k-point near a band edge was put on a line of 16 across the zone, at right angles to those planes. As a check, the sums were repeated with lines of half as many, and with a Fourier series that is smoother from one line to the next, and on a coarser mesh of the interpolated bands, each time with other random shifts. That changes the given tables of Seebeck coefficients and conductivities by 1% or less, with a coefficient's size taken as at least 86 μV/K and at most 500.", "The undoped values hang on the overlap, and the coefficient above all on the assumption that electrons and holes have the same relaxation time. At 300 K the two sets disagree even in its sign, so the bands alone don't settle it.", "The highest power factor is sought among the dopings of 10¹⁷ to 10²¹ per cm³ that give the coefficient the carriers' own sign, and leave the Fermi level within 0.5 eV of the overlap. At 900 K it is still rising at one of those limits. At 300, 600 and 900 K its coefficient is under 100 μV/K in size, so the carriers' own conduction of heat would leave a poor thermoelectric."]}, "run_times": {"this_property": ["r²SCAN+SOC single point with band energies, 4 runs (8 atoms, 300 k-points): from 19 s (bands at 40 k-points) to 38 s (bands at 248 k-points) on 16 vCPUs (AMD EPYC), summing to 1.9 min.", "r²SCAN+SOC single point with band energies, 6 runs (8 atoms, 300 k-points): from 2.2 min (bands at 231 k-points) to 12 min (bands at 230 k-points) on 4 vCPUs (Intel Xeon), summing to 25 min.", "BoltzTraP2, band interpolation and Boltzmann transport, 4 runs (8 atoms, 6 bands): from 37 s to 80 s (both of those: 1,930 irreducible k-points) on 4 vCPUs (AMD EPYC), summing to 3.8 min.", "BoltzTraP2, band interpolation and search for valleys (8 atoms, 6 bands, 554 irreducible k-points): 14 s on 4 vCPUs (AMD EPYC).", "Together these used 2.4 vCPU-hours."]}}